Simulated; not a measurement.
{"formula": "CeZr2MoO8", "space_group": "Cmmm", "property": "Bader charges", "method": {"name": "r²SCAN+U (U = 1 eV on Ce and 2.7 eV on Mo), with Bader's analysis of the density", "program": "our DFT code", "known_error": "In our tests on over 100 crystals, our DFT code's and VASP's mean charges of an element differed by 0.01 e in the median, and by about 0.3 e at most, in perchlorates, where our DFT code's match a calculation with all the electrons."}, "notes": ["Sites are numbered by element in the order of the structure's list, and are given only where an element's atoms differ by 0.05 e or more.", "A Bader charge is not an oxidation state: in a salt it's usually smaller, and in an alloy it also counts how the atoms share the space.", "Our own script averages the atoms' charges, and gives any maximum of the density on a bond between two like atoms of a non-metal or metalloid to those atoms.", "The remaining notes are on the crystal's structure and ground state.", "The gap in r²SCAN+U may be too narrow, but a U on Mo or W can also open a gap in a crystal that is really a metal.", "r²SCAN+U can choose the wrong magnetic order, or give one to a crystal that really has none."], "values": {"mean_charges_e": {"Ce": 2.43, "Zr": 2.69, "Mo": 2.42, "O": -1.28}, "charges_of_unlike_sites_e": {"O1": -1.31, "O2": -1.29, "O3": -1.26}, "mean_basin_volumes_Å3": {"Ce": 15.6, "Zr": 10.3, "Mo": 10.6, "O": 14.0}}, "structure": {"cell": {"a": 6.926, "b": 6.935, "c": 6.607}, "sites": [["Ce", "2a", 0, 0, 0], ["Zr", "4l", 0, 0.5, 0.2562], ["Mo", "2d", 0, 0, 0.5], ["O", "4i", 0, 0.3179, 0], ["O", "4j", 0, 0.2964, 0.5], ["O", "8o", 0.1998, 0, 0.272]], "relaxed_in": "r²SCAN+U (U = 1 eV on Ce and 2.7 eV on Mo)", "starting_structure": "a calculated one from the Alexandria database"}, "ground_state": {"method": "r²SCAN+U", "program": "our DFT code", "energy_above_hull_meV_per_atom": 120, "magnetic_order": "antiferromagnetic"}, "run_times": {"this_property": ["Our DFT code, r²SCAN+U single point with Bader charges (24 atoms, 128 k-points, spin-polarised): 56 s on 16 vCPUs (Intel Xeon)."]}}